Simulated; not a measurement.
{"material": "amorphous SiO₂/largely crystalline HfO₂ with an oxide layer of Hg, at 3.6×10¹⁴ cations/cm²", "family": "thinner and thicker dipole layers between amorphous silica and largely crystalline hafnia", "design": {"dopant": "Hg", "codopant": null, "share": 50, "cations": 4}, "added_cations_1e14_per_cm2": {"Hg": 3.63}, "method": "Learned potentials made this structure. NEP89 quenched the two films, and PET-MAD relaxed them, and then, with every mass set to 25 u, melted the middle of the stack at 5000 K, held it at 3200 K for 4.5 ps, cooled it to 1400 K in 9 ps and then to 100 K, and relaxed it. r²SCAN at 500 eV (PAW, Γ point, dipole correction) then relaxed it for up to 12 steps, towards 0.12 eV/Å. Atoms tagged 0 stayed where the potentials put them, and those tagged 2 moved as one body. The undoped stacks' and crystalline oxides' values were calculated beforehand in the DFT code, with the same PAW files. A threshold shift is the vacuum step of a blank, which is the same stack with a layer of HfO₂, less this stack's. The blank's layer has as many cations as this one. What HSE06 adds to the blank is taken from a blank with eight. No cell was tested for whether bonds still join the silica to the hafnia.", "check_against_measurements": "At this dose the method failed its check. With La, Al and Y, mean shifts from the blank were 0.165 V off, where predicting no shift gives 0.166, though the three came out in the measured order. From the stack with no layer, which wasn't the check's zero, they were 0.05 V off. The measured values were interpolated or scaled from other doses, and the other elements and quantities are unchecked at this one. No measured shift was compared for Hg.", "limits": "There is no silicon channel, gate metal or fixed charge, and the layer was put at the interface by hand. The potentials have no explicit long-range electrostatics. PET-MAD's energies favour large dipoles more than r²SCAN's do, so it probably exaggerates differences between layers. The slab's free faces can set its gap. The melt's height is fixed by an assumed volume for each oxide, which the added thickness mostly repeats.", "note": "This is one small glass. Its step scatters from glass to glass by 0.6 to 1.2 V, depending on the layer, so only the mean of many is a prediction. A state's shares are as the DFT code divides it among the atoms, and another division would give other shares.", "zero_of_the_shifts": "The blank only adds HfO₂ to HfO₂, which should shift nothing, yet its vacuum step lies 0.21 ± 0.05 V from that of the stack with no layer, for an unknown cause. So the zero of these shifts is unsure by about that much, and those from the blank were mostly more negative than the measured ones.", "threshold_shift_of_all_cells_V": {"mean": -0.625, "standard_error": 0.087, "cells": 96, "mean_from_the_stack_with_no_layer": -0.365}, "r2SCAN": {"vacuum_step_hafnia_less_silica_eV": -2.291, "slab_gap_eV": 0.874, "highest_filled_state_shares": {"O": 0.82, "Si": 0.03, "Hf": 0.01, "Hg": 0.14}, "lowest_empty_state_shares": {"O": 0.46, "Si": 0.01, "Hf": 0.04, "Hg": 0.49}, "threshold_shift_V": 1.614, "largest_force_left_eV_per_angstrom": 0.119, "dopants": {"Hg": {"effective_coordination_number": 3.17, "oxygen_bond_angstrom": 2.208, "share_of_its_oxygens_on_Si": 0.58, "share_of_its_oxygens_on_Hf": 0.58}}, "Si_O_Si_bridges": 42, "oxygens_on_one_Si": 12, "O_O_bonds": 0}, "structure_from_the_learned_potentials": {"cell_angstrom": [10.5, 10.5, 28.0], "elements": "O Si O Si O O O O O O Si O Si O O O O Si O Si O O O Si O O Si O O O O Si Si Si O O Si O Si O O O O O O O Si Si Si O Si O Si Si O Si O O O O Si O Si Si O O O O O O Si O O Hf O O O O O O O Hf O O Hf O O Hf Hf Hf Hf O O O O O Hf O O O O O Hf O Hf Hf Hf O Hf O Hf Hf O O O Hf O Hf Hf O O O O Hf O O O O O O Hf O O Hf O O Hf O O Hf Hf O O O O Hg Hg O Hg O Hg O", "tags": "10001100010110110101101110011001111100011100111000100111100001000000010011211212221112221112221121211221212112211211211221221222211222112112221111111111", "positions_angstrom": [[0.629, 3.531, 10.124], [8.499, 0.38, 6.62], [6.005, 5.307, 8.212], [9.253, 5.872, 7.155], [8.957, 6.981, 13.416], [6.611, 3.404, 10.295], [2.183, 1.842, 8.4], [8.112, 10.235, 8.063], [0.698, 2.908, 6.48], [6.562, 8.987, 9.616], [9.8, 2.844, 7.327], [7.849, 6.985, 10.691], [0.962, 2.025, 9.55], [5.594, 0.103, 7.593], [2.096, 4.504, 11.767], [5.503, 3.739, 14.791], [1.512, 9.627, 8.069], [6.839, 8.237, 11.034], [10.091, 1.973, 8.664], [9.366, 7.145, 10.013], [4.268, 4.363, 9.846], [7.318, 10.379, 5.608], [6.684, 0.936, 10.029], [3.623, 4.9, 11.262], [7.49, 8.949, 12.364], [7.854, 5.862, 6.322], [1.434, 7.113, 6.305], [3.503, 8.312, 17.316], [3.075, 8.582, 9.922], [1.994, 0.681, 6.04], [9.397, 4.352, 7.693], [4.829, 8.846, 18.123], [5.959, 3.965, 13.253], [0.532, 4.694, 11.225], [1.241, 9.427, 15.234], [5.314, 7.998, 11.537], [5.011, 2.874, 6.405], [5.503, 6.865, 6.104], [4.252, 7.87, 6.112], [9.871, 8.624, 10.357], [2.902, 8.922, 12.412], [1.183, 1.0, 10.742], [9.069, 6.907, 8.418], [4.816, 9.271, 5.396], [0.027, 6.062, 10.478], [3.372, 6.475, 11.219], [8.57, 8.583, 13.542], [2.5, 8.381, 8.461], [2.096, 2.129, 6.796], [8.59, 2.023, 6.597], [3.713, 8.032, 11.334], [5.71, 4.23, 5.824], [5.738, 3.947, 9.088], [8.757, 5.338, 13.377], [8.896, 4.668, 14.828], [5.993, 2.031, 11.018], [9.928, 4.626, 12.441], [1.685, 7.072, 7.925], [0.053, 6.23, 6.187], [9.991, 10.393, 6.314], [1.025, 9.971, 6.539], [4.656, 4.467, 12.43], [6.66, 10.376, 8.775], [6.28, 5.552, 6.611], [3.852, 8.416, 7.579], [5.303, 1.534, 5.523], [3.381, 3.003, 6.371], [5.571, 2.79, 7.949], [1.128, 8.597, 5.71], [7.214, 4.96, 12.946], [5.718, 0.02, 5.97], [2.946, 6.941, 5.62], [4.729, 10.282, 18.874], [8.108, 9.396, 16.999], [6.611, 9.078, 20.784], [6.846, 0.479, 16.899], [1.153, 7.499, 18.034], [6.609, 3.831, 20.785], [0.264, 2.323, 16.539], [8.362, 3.505, 22.596], [8.361, 8.756, 22.597], [4.859, 4.945, 21.079], [6.4, 2.438, 12.597], [1.379, 10.35, 18.926], [0.029, 0.454, 14.747], [10.11, 9.079, 20.78], [1.368, 1.063, 22.544], [8.36, 10.194, 21.07], [1.554, 3.861, 17.306], [3.297, 1.451, 18.422], [8.88, 3.309, 16.233], [10.113, 1.104, 20.589], [4.862, 1.063, 22.543], [3.107, 3.832, 20.786], [8.816, 2.535, 18.346], [1.503, 1.408, 13.874], [4.861, 10.193, 21.071], [8.063, 8.913, 15.069], [1.358, 3.503, 22.604], [10.236, 4.844, 17.053], [8.259, 5.316, 19.0], [6.61, 6.355, 20.594], [3.11, 7.609, 22.175], [8.584, 7.601, 17.91], [3.109, 2.356, 22.171], [5.06, 4.058, 16.904], [10.11, 2.358, 22.172], [6.935, 3.179, 16.945], [1.617, 9.273, 17.102], [1.356, 8.756, 22.598], [1.36, 4.944, 21.078], [10.028, 6.253, 18.441], [9.772, 9.686, 13.372], [3.112, 1.109, 20.583], [8.752, 1.663, 15.029], [3.123, 6.488, 18.452], [4.856, 3.503, 22.599], [6.658, 6.574, 18.424], [6.962, 1.687, 18.447], [10.113, 3.828, 20.784], [8.353, 1.066, 22.541], [1.448, 5.158, 18.979], [1.366, 6.316, 22.547], [1.359, 10.195, 21.07], [6.086, 5.776, 16.789], [3.115, 6.359, 20.591], [3.108, 9.083, 20.789], [10.11, 6.355, 20.594], [8.362, 6.315, 22.549], [3.048, 5.309, 16.872], [10.307, 1.207, 18.412], [6.608, 1.106, 20.585], [4.861, 8.753, 22.597], [6.611, 7.607, 22.176], [5.069, 2.442, 18.501], [1.504, 2.461, 18.77], [10.11, 7.611, 22.173], [8.394, 0.002, 18.926], [4.862, 7.606, 19.169], [6.608, 2.358, 22.169], [8.362, 4.945, 21.076], [4.86, 6.312, 22.553], [3.27, 2.847, 16.831], [6.258, 8.524, 17.438], [10.062, 10.265, 16.909], [3.75, 0.91, 14.852], [6.437, 1.21, 14.749], [2.947, 0.288, 16.874], [0.972, 9.077, 11.563], [4.427, 1.69, 10.994], [2.816, 1.486, 12.246], [4.808, 5.119, 18.899]]}, "structure_after_r2SCAN": {"cell_angstrom": [10.5, 10.5, 28.0], "elements": "O Si O Si O O O O O O Si O Si O O O O Si O Si O O O Si O O Si O O O O Si Si Si O O Si O Si O O O O O O O Si Si Si O Si O Si Si O Si O O O O Si O Si Si O O O O O O Si O O Hf O O O O O O O Hf O O Hf O O Hf Hf Hf Hf O O O O O Hf O O O O O Hf O Hf Hf Hf O Hf O Hf Hf O O O Hf O Hf Hf O O O O Hf O O O O O O Hf O O Hf O O Hf O O Hf Hf O O O O Hg Hg O Hg O Hg O", "tags": "10001100010110110101101110011001111100011100111000100111100001000000010011211212221112221112221121211221212112211211211221221222211222112112221111111111", "positions_angstrom": [[0.75, 3.599, 9.993], [8.499, 0.38, 6.62], [6.005, 5.307, 8.212], [9.253, 5.872, 7.155], [9.067, 6.788, 13.255], [6.632, 3.394, 10.294], [2.183, 1.842, 8.4], [8.112, 10.235, 8.063], [0.698, 2.908, 6.48], [6.554, 8.978, 9.596], [9.8, 2.844, 7.327], [7.863, 6.957, 10.665], [0.982, 2.057, 9.51], [5.594, 0.103, 7.593], [2.141, 4.518, 11.753], [5.739, 3.272, 14.694], [1.512, 9.627, 8.069], [6.905, 8.246, 10.999], [10.091, 1.973, 8.664], [9.386, 7.123, 9.993], [4.315, 4.404, 9.911], [7.318, 10.379, 5.608], [6.856, 0.911, 10.009], [3.697, 4.881, 11.351], [7.662, 8.924, 12.303], [7.854, 5.862, 6.322], [1.434, 7.113, 6.305], [4.034, 7.9, 17.022], [3.121, 8.351, 9.919], [1.994, 0.681, 6.04], [9.397, 4.352, 7.693], [5.348, 8.43, 17.842], [6.073, 3.741, 13.178], [0.601, 4.682, 11.153], [1.742, 9.221, 14.936], [5.405, 8.112, 11.594], [5.011, 2.874, 6.405], [5.503, 6.865, 6.104], [4.252, 7.87, 6.112], [9.87, 8.61, 10.326], [2.983, 9.078, 12.301], [1.24, 1.075, 10.748], [9.069, 6.907, 8.418], [4.816, 9.271, 5.396], [0.06, 6.076, 10.497], [3.58, 6.46, 11.566], [8.777, 8.403, 13.372], [2.5, 8.381, 8.461], [2.096, 2.129, 6.796], [8.59, 2.023, 6.597], [3.809, 8.036, 11.377], [5.71, 4.23, 5.824], [5.738, 3.947, 9.088], [8.861, 5.152, 13.297], [9.065, 4.489, 14.747], [6.101, 1.964, 10.926], [9.979, 4.442, 12.326], [1.685, 7.072, 7.925], [0.053, 6.23, 6.187], [9.991, 10.393, 6.314], [1.025, 9.971, 6.539], [4.698, 4.23, 12.485], [6.66, 10.376, 8.775], [6.28, 5.552, 6.611], [3.852, 8.416, 7.579], [5.303, 1.534, 5.523], [3.381, 3.003, 6.371], [5.571, 2.79, 7.949], [1.128, 8.597, 5.71], [7.299, 4.761, 12.918], [5.718, 0.02, 5.97], [2.946, 6.941, 5.62], [5.249, 9.861, 18.594], [8.596, 9.034, 16.812], [7.173, 8.649, 20.49], [7.296, 0.171, 16.576], [1.699, 7.118, 17.692], [7.171, 3.402, 20.492], [0.77, 1.945, 16.298], [8.924, 3.076, 22.302], [8.923, 8.328, 22.303], [5.421, 4.517, 20.785], [6.51, 2.208, 12.529], [1.982, 9.974, 18.564], [0.394, 0.175, 14.582], [10.672, 8.65, 20.487], [1.93, 0.634, 22.25], [8.922, 9.765, 20.777], [2.081, 3.467, 17.045], [3.82, 1.008, 18.169], [9.371, 3.074, 16.073], [10.675, 0.676, 20.296], [5.424, 0.634, 22.249], [3.67, 3.404, 20.492], [9.342, 2.16, 18.106], [1.722, 1.33, 13.67], [5.424, 9.764, 20.778], [8.333, 8.695, 14.904], [1.92, 3.074, 22.31], [10.823, 4.503, 16.728], [8.828, 4.908, 18.669], [7.172, 5.927, 20.3], [3.672, 7.18, 21.882], [9.142, 7.232, 17.634], [3.672, 1.927, 21.877], [5.532, 3.7, 16.787], [10.673, 1.93, 21.878], [7.436, 2.848, 16.753], [2.181, 8.894, 16.766], [1.918, 8.327, 22.304], [1.922, 4.515, 20.784], [10.581, 5.885, 18.162], [10.043, 9.438, 13.265], [3.675, 0.68, 20.29], [9.229, 1.479, 14.814], [3.638, 6.114, 18.185], [5.418, 3.074, 22.306], [7.214, 6.187, 18.148], [7.47, 1.326, 18.198], [10.676, 3.399, 20.491], [8.915, 0.637, 22.247], [1.978, 4.774, 18.687], [1.928, 5.887, 22.254], [1.921, 9.766, 20.777], [6.588, 5.401, 16.534], [3.677, 5.93, 20.298], [3.671, 8.655, 20.495], [10.672, 5.926, 20.3], [8.924, 5.886, 22.255], [3.61, 4.88, 16.646], [10.839, 0.841, 18.141], [7.171, 0.677, 20.291], [5.424, 8.324, 22.303], [7.173, 7.178, 21.882], [5.556, 2.039, 18.277], [2.043, 2.067, 18.506], [10.673, 7.182, 21.879], [8.881, -0.362, 18.626], [5.383, 7.195, 18.89], [7.17, 1.929, 21.875], [8.924, 4.516, 20.782], [5.423, 5.884, 22.259], [3.771, 2.401, 16.545], [6.796, 8.138, 17.208], [10.545, 9.904, 16.638], [3.793, 0.928, 14.65], [7.034, 1.099, 14.578], [3.625, -0.136, 16.523], [1.063, 9.098, 11.354], [4.544, 1.59, 10.82], [3.009, 1.357, 12.08], [5.36, 4.716, 18.648]]}, "run_times": ["melt and quench of 2 cells with the learned potential PET-MAD, 64 runs (152 atoms): 1,968 to 5,319 s each on 4 vCPUs (AMD EPYC, Intel Xeon).", "r²SCAN relaxation, 122 runs (152 atoms): 125 to 1,780 s each on 16 vCPUs (AMD EPYC, Intel Xeon).", "HSE06 single point, 4 runs (152 atoms): 335 to 426 s each on 16 vCPUs (AMD EPYC)."]}